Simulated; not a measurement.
{"formula": "ZrTeSe4", "space_group": "P2/m", "property": "effective masses", "method": {"name": "r²SCAN+rVV10 without spin–orbit coupling or phonons, as the bare bands' conductivity masses, averaged over each edge's carriers at 300 K", "program": "The DFT code and BoltzTraP2 26.3.1", "known_error": "In our tests against HSE06 with spin–orbit coupling, r²SCAN's mean masses were 8% off for the electrons of 12 semiconductors and 13% off for the holes of nine, which were mostly too light."}, "notes": ["The layers lie in the bc plane.", "A carrier's mass is the harmonic mean over directions.", "The distance to the next band is the least at one k-point, among the states within 0.1 eV of the edge.", "Spin–orbit coupling on its heavy atoms can change the masses markedly.", "Coordinates of k are in the reciprocal axes of the conventional cell.", "The remaining notes are on the crystal's structure and ground state.", "Without spin–orbit coupling, a narrow gap in r²SCAN+rVV10 of a compound of Sb, Te, Hg or Tl can be too wide as well as too narrow.", "With spin–orbit coupling a gap in r²SCAN+rVV10 is usually too narrow, so it needn't be nearer the real one than the gap without."], "caution": "Some of these results are doubtful; see the notes after them.", "structure": {"cell": {"a": 6.147, "b": 3.86, "c": 6.817, "beta": 90.52}, "sites": [["Zr", "1a", 0, 0, 0], ["Te", "1f", 0, 0.5, 0.5], ["Se", "2m", 0.259, 0, 0.3225], ["Se", "2n", 0.253, 0.5, 0.8403]], "relaxed_in": "r²SCAN+rVV10", "starting_structure": "a calculated one from the Alexandria database"}, "values": {"electron_mass_mₑ": 0.42, "electron_masses_by_direction_mₑ": {"along b": 0.27, "at 9° from c": 0.37, "at 9° from the normal to the bc plane": 1.4}, "electron_mass_within_layers_mₑ": 0.32, "electron_density_of_states_mass_mₑ": 0.9, "effective_density_of_conduction_states_at_300_K_per_cm3": 2.1e+19, "conduction_bottom_at": "zone-boundary point k = (0, 0, 0.5)", "distance_to_the_next_conduction_band_eV": 0.15, "hole_mass_mₑ": 0.26, "hole_masses_by_direction_mₑ": {"at 3° from the normal to the ab plane": 0.11, "at 3° from a": 0.69, "along b": 0.72}, "hole_mass_within_layers_mₑ": 0.2, "hole_density_of_states_mass_mₑ": 0.53, "effective_density_of_valence_states_at_300_K_per_cm3": 9.7e+18, "valence_top_at": "zone-boundary point k = (0.5, 0.5, 0)", "distance_to_the_next_valence_band_eV": 0.45}, "ground_state": {"method": "r²SCAN+rVV10", "program": "dft", "energy_above_hull_meV_per_atom": 65, "magnetic_order": "none"}, "notes_on_the_results": {"notes": ["The valence band comes within 0.02 eV of its top at the zone-boundary point k = (0, 0, 0.5) too.", "HSE06 puts a band edge in another valley, so the masses may differ from these."]}, "run_times": {"this_property": ["r²SCAN+rVV10 single point with band energies (6 atoms, 144 k-points, bands at 95 k-points): 18 s on 4 vCPUs (AMD EPYC).", "r²SCAN+rVV10 single point with band energies, 4 runs (6 atoms, 144 k-points): from 8 s (bands at 256 k-points) to 10 s (bands at 320 k-points) on 16 vCPUs (AMD EPYC), summing to 37 s.", "BoltzTraP2, band interpolation and Boltzmann transport (6 atoms, 3 bands, 600 irreducible k-points): 8 s on 4 vCPUs (AMD EPYC).", "Together these used 12 vCPU-minutes."]}}